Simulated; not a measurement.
{"formula": "Rb2CrCl5·H2O", "space_group": "Pnma", "property": "magnetic ordering temperature, exchange couplings and magnons", "method": {"name": "r²SCAN+U (U = 1 eV on Cr) fit to collinear orders' energies, with a classical Monte Carlo", "program": "The DFT code and UppASD 6.0.2", "known_error": "On oxides and fluorides with a U it was mostly too low, and came within a quarter of the measured ordering temperature for 7 of 9 in our first test but only 1 of 11 in a second, where it gave 0.1 to 2 times the measured one, and it was far too high for a ferromagnetic iodide."}, "notes": ["The couplings are from the energies of collinear orders, with the relaxed crystal held. 12 runs were made, in cells of up to 88 atoms. The k-meshes have 6 to 12 points.", "The magnons are from linear spin-wave theory without anisotropy.", "The Curie–Weiss temperature is much rougher than an ordering temperature, and can have the wrong sign where couplings compete.", "A coupling's neighbours are the number of such pairs that an atom of its first site has, on average.", "With the same couplings, quantum spins S would have mean-field and Curie–Weiss temperatures (S + 1)/S times as large as these classical ones.", "With a U the couplings and magnons may still be too strong. Classical spins order too low, which can hide that in the temperature.", "The remaining notes are on the crystal's structure and ground state.", "In our tests on five chlorides and bromides, the gap in r²SCAN with a U was up to 1.5 eV too narrow.", "r²SCAN+U can choose the wrong magnetic order, or give one to a crystal that really has none."], "values": {"neel_temperature_K": 1.8, "mean_field_temperature_K": 2.4, "curie_weiss_temperature_K": -3.0, "model_keeps_the_order": true, "magnon_bandwidth_meV": 0.46, "fastest_magnon_speed_km_per_s": 0.34, "slowest_magnon_speed_km_per_s": 0.18, "mean_spins_with_what_they_induce_μB": {"Cr": 3.0}, "chief_couplings": [{"pair": "Cr–Cr", "distance_Å": 6.29, "neighbours": 2, "spins": "opposed", "J_meV": -0.12}, {"pair": "Cr–Cr", "distance_Å": 6.97, "neighbours": 2, "spins": "parallel", "J_meV": -0.03}, {"pair": "Cr–Cr", "distance_Å": 7.21, "neighbours": 2, "spins": "opposed", "J_meV": -0.11}, {"pair": "Cr–Cr", "distance_Å": 7.29, "neighbours": 4, "spins": "opposed", "J_meV": -0.06}, {"pair": "Cr–Cr", "distance_Å": 7.46, "neighbours": 2, "spins": "parallel", "J_meV": -0.01}]}, "structure": {"cell": {"a": 13.842, "b": 9.562, "c": 7.464}, "sites": [["Rb", "8d", 0.1493, 0.0019, 0.1391], ["Cr", "4c", 0.3963, 0.25, 0.1944], ["O", "4c", 0.0188, 0.25, 0.4561], ["H", "8d", 0.0351, 0.1674, 0.5269], ["Cl", "4c", 0.2585, 0.25, 0.3762], ["Cl", "4c", 0.2989, 0.25, 0.9351], ["Cl", "4c", 0.4925, 0.25, 0.4567], ["Cl", "8d", 0.0973, 0.5025, 0.6888]], "relaxed_in": "r²SCAN+U (U = 1 eV on Cr)", "starting_structure": "a measured one from the Crystallography Open Database"}, "ground_state": {"method": "r²SCAN+U", "program": "dft", "energy_above_hull_meV_per_atom": 0, "magnetic_order": "antiferromagnetic"}, "notes_on_the_results": {"notes": ["They are fitted to E = −Σ J e·e over pairs of unit vectors, so a positive J favours parallel spins. There are 5 couplings, out to 7.5 Å, which take in those of longer bonds. The fit misses the energies by 0.00 meV per spin, where those energies span 0.70 meV per spin.", "All of one atom's couplings add up to: Cr +0.62 meV. In such a sum each counts as positive where it favours this order. In the model, parallel spins lie 0.70 meV per spin above this order, with the structure held.", "In the model this order is stable against every small turn, so no spiral, canting or other order lies lower."]}, "run_times": {"this_property": ["r²SCAN+U single point, 12 runs (spin-polarised): from 20 s (44 atoms, 12 k-points) to 43 s (88 atoms, 8 k-points) on 16 vCPUs (AMD EPYC), summing to 6.8 min.", "UppASD, classical Heisenberg Monte Carlo temperature scan with the model's ground state and spin waves (4 spins and 24 couplings per cell, supercells of some thousands of spins): 14 s on 16 vCPUs (Intel Xeon).", "Together these used 1.9 vCPU-hours."]}}